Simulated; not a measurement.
{"formula": "TlSbS2", "space_group": "P2/c", "property": "relaxed structure and ground state", "method": {"name": "BLYP", "program": "dft", "in_general": "The crystal is relaxed with density functional theory in a plane-wave PAW code, using BLYP, a GGA functional, with spin. DFT starts from a learned potential's guess (PET-MAD or PET-OMat) where that lies near the starting structure, and from the starting structure too where the guess goes far. A few collinear magnetic orders are tried wherever a moment survives, and the relaxation keeps the starting symmetry unless such an order lowers it. All this is at 0 K, for perfectly ordered crystals, without zero-point energy, spin–orbit coupling, a Hubbard U or long-range dispersion forces.", "caveats": ["Spin–orbit coupling, which is left out, may narrow this gap. In our tests on 202 insulators with thallium, pooled over methods from PBE and r²SCAN to hybrids and G₀W₀, it took 0.15 eV off the gap in the median, and up to 1.0."]}, "caution": "Some of these results are doubtful; see the notes after them.", "values": {"volume_Å3_per_atom": 35.43, "density_g_per_cm3": 4.57, "formation_energy_eV_per_atom": -0.387, "band_gap_eV": 1.72, "least_direct_gap_eV": 1.76, "magnetic_order": "none"}, "structure": {"cell": {"a": 6.611, "b": 6.977, "c": 13.445, "beta": 113.9}, "sites": [["Tl", "4g", 0.1314, 0.2359, 0.1252], ["Sb", "4g", 0.4111, 0.3269, 0.8685], ["S", "4g", 0.2219, 0.3112, 0.6469], ["S", "4g", 0.3653, 0.3256, 0.3837]], "relaxed_in": "BLYP", "starting_structure": "a measured one from the Crystallography Open Database", "before_relaxation": {"space_group": "P-1", "cell": {"a": 6.123, "b": 6.293, "c": 11.838, "alpha": 101.34, "beta": 98.39, "gamma": 103.21}, "sites": [["Tl", "2i", 0.0616, 0.3084, 0.1619], ["Tl", "2i", 0.3944, 0.7154, 0.582], ["Sb", "2i", 0.0961, 0.2163, 0.6583], ["Sb", "2i", 0.4641, 0.7844, 0.093], ["S", "2i", 0.088, 0.18, 0.4044], ["S", "2i", 0.132, 0.221, 0.8806], ["S", "2i", 0.485, 0.811, 0.8603], ["S", "2i", 0.499, 0.778, 0.3231]]}}, "measured": ["The calculation began from the structure of COD 9007704 (Rey et al., Acta Crystallographica C, 1983, doi:10.1107/S0108270183007040)."], "notes_on_the_results": {"notes": ["Relaxed TlSbS₂: space group P2/c, 16 atoms in the primitive cell, 35.43 Å³ per atom, 4.57 g/cm³", "The crystal began in space group P-1 with 16 atoms in the primitive cell, and ended within 0.03 Å of this higher symmetry.", "Neighbours: Tl has 5 S at 3.21 to 3.49 Å [1 more S at 3.86 Å]. Sb has 4 S at 2.46 to 3.05 Å [SbS₄, with angles of 86 to 177°]. S1 has 2 Sb at 2.52 and 2.73 Å (93° apart) and 2 Tl at 3.21 and 3.49 Å. S2 has 2 Sb at 2.46 and 3.05 Å and 3 Tl (1 at 3.24, 1 at 3.30 and 1 at 3.43 Å). The shortest Sb–Sb distance is 3.82 Å.", "The strongest bonds, judged by their lengths, form layers, and the shortest contact between those is Tl–S at 3.86 Å.", "DFT ends in this structure from the starting structure. From a learned potential's guess it ends in another form, which isn't clearly lower.", "Formation energy: −0.387 eV per atom, from hcp Tl (space group P6_3/mmc), rhombohedral Sb (space group R-3m) and orthorhombic S₈ (space group Fddd).", "Magnetism: no moments survive from a start with parallel spins.", "Band gap (BLYP): 1.72 eV, indirect, from a point near k = (0.42, 0.39, −0.17) to a point near k = (0.42, 0.5, −0.67). At their nearest, the two edges' k-points lie 0.19 Å⁻¹ apart. The least direct gap is 1.76 eV, at a point near k = (0.5, 0.5, −0.25). Spin–orbit coupling, which is left out, may narrow this gap. In our tests on 202 insulators with thallium, pooled over methods from PBE and r²SCAN to hybrids and G₀W₀, it took 0.15 eV off the gap in the median, and up to 1.0. Here k is in the reciprocal axes of the conventional cell."]}, "run_times": {"this_calculation": ["BLYP single point, 2 runs (16 atoms, 24 k-points, spin-polarised): 49 to 51 s each on 4 vCPUs (Intel Xeon).", "BLYP relaxation, 6 runs (16 atoms): from 6 s (18 k-points, 2 steps) to 17 s (24 k-points, 17 steps) on 16 vCPUs, summing to 58 s.", "BLYP relaxation, 2 runs (16 atoms, 12 k-points): 15 s (2 steps) and 27 s (7 steps) on 4 vCPUs (Intel Xeon).", "BLYP single point with band energies, 2 runs (16 atoms, 16 k-points): 8 s (bands at 77 k-points) and 11 s (bands at 74 k-points) on 16 vCPUs (AMD EPYC).", "BLYP single point with band energies (16 atoms, 16 k-points, bands at 15 k-points): 20 s on 4 vCPUs (Intel Xeon).", "Together these used 31 vCPU-minutes."]}}